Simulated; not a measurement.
{"formula": "Pu2TcIn", "space_group": "P4/mmm", "property": "electric field gradients and quadrupole couplings", "method": {"name": "r²SCAN", "program": "dft", "known_error": "In our tests on 74 crystals, none a known magnet or with a U, 83 quadrupole couplings lay typically 10% from the measured ones, but small ones can be far off, and in four salts with nearly degenerate d orbitals Fe's Mössbauer splittings were mostly 1.6 to 3 times too large."}, "notes": ["The gradients are for atoms at rest. Vzz is the tensor's principal value of largest size. A coupling is the size of eQVzz/h, for the isotope's tabulated quadrupole moment Q (Stone, IAEA, INDC(NDS)-0833, 2021).", "Spin–orbit coupling is left out, which can move the gradients at and beside Pu and In. In our tests it moved some heavy elements' by next to nothing, and Bi's in Bi₂Se₃ by over half.", "The gradients are those of the magnetic state, whose order, uneven filling of the orbitals or slight distortion can give a site a gradient or an asymmetry that the structure's symmetry forbids. Where it makes a site's atoms differ, the largest is given. An NQR line leaves out the hyperfine field of that order, which would split it.", "The remaining notes are on the crystal's structure and ground state.", "A partly filled 5f shell has several states in r²SCAN, and a calculation can end in one that is up to 0.1 eV per atom above the lowest, with another gap and another ranking of the magnetic orders. In our tests, r²SCAN's volumes for metals with moments on plutonium ran from 6% too small to 10% too large.", "The ground state's moments on plutonium are the spins alone, without the orbital moments that spin–orbit coupling brings. The real moments on plutonium, and their order, may be quite different, and in many such metals they vanish.", "DFT can miss strong correlation in the 5f bands of plutonium, so the real states at the Fermi level may be quite different.", "r²SCAN can give a metal moments that are too large, or that the real one lacks, and can choose the wrong order."], "caution": "Some of these results are doubtful; see the notes after them.", "structure": {"cell": {"a": 3.196, "c": 8.917}, "sites": [["Pu", "2g", 0, 0, 0.2113], ["Tc", "1c", 0.5, 0.5, 0], ["In", "1d", 0.5, 0.5, 0.5]], "relaxed_in": "r²SCAN", "starting_structure": "a calculated one from the Open Quantum Materials Database"}, "values": {"sites": {"Pu": {"Vzz_1e21_V_per_m2": null}, "Tc": {"Vzz_1e21_V_per_m2": 9.89, "asymmetry": 0.0, "isotope": "99Tc", "quadrupole_coupling_size_MHz": 30.8, "highest_NQR_line_MHz": 5.14}, "In": {"Vzz_1e21_V_per_m2": -14.6, "asymmetry": 0.0, "Vzz_axis": "along c", "isotope": "115In", "quadrupole_coupling_size_MHz": 272, "highest_NQR_line_MHz": 45.3}}}, "ground_state": {"method": "r²SCAN", "program": "dft", "energy_above_hull_meV_per_atom": 77, "magnetic_order": "antiferromagnetic"}, "notes_on_the_results": {"notes": ["In 10²¹ V/m², Vzz comes out as −24.0 (asymmetry 0.00) at Pu. That isn't given as a value, since the f shell may be partly filled, and this calculation can't be relied on for which of its orbitals are filled.", "By Löwdin's projections, In's p orbital along the axis of Vzz holds 0.71 electrons, and the two across it 0.56 each on average. These counts move charge from anions to cations, so they compare only between sites with like neighbours, and to about 0.03 electron. In our tests an imbalance of under 0.2 electron followed the gradient poorly.", "At Tc, a coarser mesh of k-points may change the gradient by up to a quarter, or by 0.04 × 10²¹ V/m² where it is small."]}, "run_times": {"this_property": ["r²SCAN single point with electric field gradients, 2 runs (8 atoms, spin-polarised): 77 s (1,024 k-points) and 3.0 min (2,166 k-points) on 16 vCPUs (Intel Xeon).", "r²SCAN single point (8 atoms, 1,156 k-points, spin-polarised): 69 s on 16 vCPUs (Intel Xeon).", "Together these used 87 vCPU-minutes."]}}